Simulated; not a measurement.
{"material": "amorphous Si₇₇Ca₂₃ oxide", "nominal_atomic_percent": {"Ca": 8.3, "O": 63.9, "Si": 27.8}, "how_its_cells_were_made": "The learned potential PET-MAD-S 1.6 cooled 6 melts of about 101 atoms (starting temperature 3800 to 4300 K) at 83 to 94 K/ps, with its pressure corrected to DFT's, to 45% of their starting temperature, and then to 300 K in a few ps. VASP, in r²SCAN+rVV10 without spin, then relaxed each glass's atoms and volume at 0 K. Springs kept the hot anions from pairing. So fast a quench leaves more disorder than a real glass has, and the composition may really crystallise or unmix.", "cells": 6, "density": {"method": "The volume that VASP's r²SCAN+rVV10 gave after the learned potential's quench.", "known_error": "It was 4% from the measured density (root mean square) in 45 oxide glasses and dense films.", "g_per_cm3": 2.51}, "thermal_conductivity": {"method": "Calculated by the harmonic theory of Allen and Feldman, in r²SCAN+rVV10 without spin, by our plane-wave PAW DFT code. That relaxed each cell's atoms again at its volume, to 0.003 eV/Å, and found its force constants by perturbation theory, at 500 eV and Γ. They were interpolated to 4×4×4 wavevectors, with the long-ranged forces of the Born charges. A mode's diffusivity sums its couplings to the others by the heat flux, and we gave that sum's delta function a Gaussian's standard deviation of 1.4 meV, which is four spacings of the lower half of the modes. The modes have Bose–Einstein statistics, and the structure is frozen at every temperature. Anharmonicity, the long free paths of sound waves, any electrons' heat and a film's interfaces are left out.", "known_error": "It usually reads low, and it failed its check on films. For about 55 bulk oxide glasses at room temperature, it gave a median 0.8 of the measured value, and 0.65 to 1.1 for eight in ten. About a quarter of those were measured as diffusivities, which we multiplied by our own heat capacities. For 19 oxide and nitride films the median was 0.8 too, but that range was 0.5 to 1.6, and it predicted the changes between one laboratory's films no better than assuming none. In–Zn and In–Ga–Zn oxides read 0.45 to 0.75, and no oxide of Hf or Zr could be checked. Other temperatures are nearly unchecked, and the cold values can be much lower still, as Si₃N₄'s was at 100 K.", "numerical_tests": "In tests on three to fourteen oxide cells each, other k-points, a higher cutoff or HSE06 moved the value at 300 K by under 2%. Twice the atoms moved Al₂O₃'s by 2%, and SiO₂'s by −1 ± 8%. VASP's force constants, with our own sum, agreed within 3% in two cells.", "at_300_k_w_per_m_k": 0.856, "its_standard_error_over_the_cells": 0.009, "by_cell_at_300_k_w_per_m_k": {"1": 0.878, "2": 0.867, "3": 0.846, "4": 0.875, "5": 0.827, "6": 0.84}, "thermal_diffusivity_at_300_k_mm2_per_s": 0.465, "by_temperature_w_per_m_k": {"100 K": 0.441, "150 K": 0.605, "200 K": 0.717, "250 K": 0.796, "300 K": 0.856, "400 K": 0.937, "500 K": 0.988, "600 K": 1.02}}, "minimum_thermal_conductivity": {"method": "Cahill and Pohl's formula, for comparison, with the speeds of sound from Voigt's averages of VASP's r²SCAN+rVV10 elastic constants. For those a learned potential proposed how the ions follow a strain.", "known_error": "For about 75 oxides and nitrides, the value at 300 K was a median 1.0 times the measured one, and 0.7 to 1.6 for eight in ten. Such cells' Young's moduli average about a fifth under the measured ones, so the speeds are probably a tenth low.", "longitudinal_and_transverse_speeds_km_per_s": [5.54, 3.29], "at_300_k_w_per_m_k": 1.0, "at_high_temperature_w_per_m_k": 1.2}, "thermodynamics": {"method": "Our harmonic sums over the same r²SCAN+rVV10 modes of our DFT code, at constant volume.", "known_error": "They weren't checked against measurements. They leave out anharmonicity, expansion, the glass transition and the configurational entropy.", "heat_capacity_j_per_g_k": {"100 K": 0.281, "150 K": 0.431, "200 K": 0.552, "250 K": 0.652, "300 K": 0.733, "400 K": 0.856, "500 K": 0.939, "600 K": 0.995}, "vibrational_entropy_at_300_k_j_per_k_and_mole_of_atoms": 15.6, "zero_point_energy_mev_per_atom": 96.4}, "vibrations": {"method": "Our sums over the same harmonic r²SCAN+rVV10 modes and Allen–Feldman diffusivities of our DFT code, with the cells pooled. A participation ratio is 1 where all atoms share a mode's energy equally.", "known_error": "They weren't checked against measurements. In four cells of various glasses, VASP's wavenumbers agreed within about 5 cm⁻¹ (root mean square). So small a cell describes the lowest band poorly, and overstates a localised mode's participation ratio.", "columns": ["per cent of the modes", "their mean diffusivity in mm²/s", "per cent of the conductivity at 300 K", "their mean participation ratio at Γ", "per cent of the infrared intensity at Γ, by the Born charges of every cell"], "by_wavenumber_per_cm": {"0 to 100": [6.7, 0.835, 19.0, 0.42, 0.4], "100 to 200": [14.1, 0.635, 29.3, 0.4, 1.8], "200 to 300": [13.1, 0.504, 20.1, 0.44, 3.1], "300 to 400": [12.8, 0.377, 13.2, 0.46, 5.6], "400 to 500": [12.7, 0.324, 9.7, 0.45, 11.8], "500 to 600": [5.6, 0.225, 2.6, 0.36, 3.2], "600 to 700": [4.4, 0.238, 1.7, 0.34, 2.4], "700 to 800": [6.1, 0.255, 2.0, 0.27, 4.7], "800 to 900": [3.9, 0.111, 0.5, 0.17, 4.6], "900 to 1000": [4.9, 0.103, 0.4, 0.11, 21.1], "1000 to 1100": [8.8, 0.187, 0.9, 0.21, 27.1], "1100 to 1200": [5.7, 0.27, 0.7, 0.18, 11.6], "1200 to 1300": [1.2, 0.181, 0.1, 0.06, 2.4], "1300 to 1400": [0.1, 0.06, 0.0, 0.02, 0.2]}}, "dielectric_response": {"method": "Perturbation theory in r²SCAN+rVV10 by our DFT code, on a shifted 2×2×2 mesh, with the ions' part from the harmonic modes at Γ. One soft mode can dominate that part in a cell, so these are medians over every cell.", "known_error": "These weren't themselves checked against measurements. In 356 oxide cells both constants were a median 2% above those of a method in VASP, whose static constant erred by about 25% against measured oxides. That one was 1.6 to 1.8 times too high for five of nine films with much La or Zr, and only 0.4 to 0.6 of the four highest measured constants, those of Nb₂O₅, SrTa₂O₆, LaLuO₃ and a bismuth borate.", "electronic_dielectric_constant": 2.38, "static_dielectric_constant": 5.65, "mean_born_charges_e": {"Ca": 2.32, "O": -1.68, "Si": 3.17}}, "run_times": ["r²SCAN+rVV10 relaxation, perturbation theory with a field and Allen–Feldman sums in our DFT code, 6 runs (100 to 102 atoms): 406 to 486 s each on 16 vCPUs (AMD EPYC)."]}